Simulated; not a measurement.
{"formula": "Sc3SnS6", "space_group": "R-3", "property": "effective masses", "method": {"name": "r²SCAN without spin–orbit coupling or phonons, as the bare bands' conductivity masses, averaged over each edge's carriers at 300 K", "program": "The DFT code and BoltzTraP2 26.3.1"}, "notes": ["A carrier's mass is the harmonic mean over directions.", "The distance to the next band is the least at one k-point, among the states within 0.1 eV of the edge."], "caution": "Some of these results are doubtful; see the notes after them.", "values": {"electron_mass_mₑ": 0.78, "electron_masses_by_direction_mₑ": {"in the ab plane": 0.95, "along c": 0.58}, "electron_density_of_states_mass_mₑ": 0.78, "effective_density_of_conduction_states_at_300_K_per_cm3": 1.7e+19, "conduction_bottom_at": "Γ", "distance_to_the_next_conduction_band_eV": 0.73, "hole_mass_mₑ": 0.92, "hole_masses_by_direction_mₑ": {"in the ab plane": 1.7, "along c": 0.48}, "hole_density_of_states_mass_mₑ": 1.2, "effective_density_of_valence_states_at_300_K_per_cm3": 3.2e+19, "valence_top_at": "Γ", "distance_to_the_next_valence_band_eV": 1.36}, "structure": {"cell": {"a": 10.89, "c": 13.072}, "sites": [["Sc", "18f", 0.0519, 0.269, 0.2084], ["Sn", "3a", 0, 0, 0], ["Sn", "3b", 0, 0, 0.5], ["S", "18f", 0.0163, 0.2283, 0.3982], ["S", "18f", 0.0321, 0.1905, 0.8737]], "relaxed_in": "r²SCAN", "starting_structure": "a calculated one from the Alexandria database"}, "ground_state": {"method": "r²SCAN", "program": "dft", "energy_above_hull_meV_per_atom": 108, "magnetic_order": "none"}, "notes_on_the_results": {"notes": ["The gap of these bands, 0.40 eV, is well under HSE06's with spin–orbit coupling, 0.77, so their edges may be other states than the real ones, or have other shapes.", "The remaining notes are on the crystal's structure and ground state.", "In r²SCAN, a gap as narrow as this crystal's is often half the real one, or less."], "on_the_method": {"known_error": "These bands' gap is far from HSE06's, which our tests don't cover, and a light band's mass can then be off by a factor of two or more."}}, "run_times": {"this_property": ["r²SCAN single point with band energies, 6 runs (20 atoms, 54 k-points): from 9 s (bands at 26 k-points) to 35 s (bands at 320 k-points) on 16 vCPUs (AMD EPYC), summing to 2.2 min.", "BoltzTraP2, band interpolation and Boltzmann transport (20 atoms, 2 bands, 468 irreducible k-points): 9 s on 4 vCPUs (AMD EPYC).", "Together these used 36 vCPU-minutes."]}}